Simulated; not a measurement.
{"formula": "Ba2Pd7", "space_group": "R-3m", "property": "Bader charges", "method": {"name": "r²SCAN, with Bader's analysis of the density", "program": "our DFT code", "known_error": "In our tests on over 100 crystals, our DFT code's and VASP's mean charges of an element differed by 0.01 e in the median, and by about 0.3 e at most, in perchlorates, where our DFT code's match a calculation with all the electrons."}, "notes": ["Sites are numbered by element in the order of the structure's list, and are given only where an element's atoms differ by 0.05 e or more.", "A Bader charge is not an oxidation state: in a salt it's usually smaller, and in an alloy it also counts how the atoms share the space.", "Our own script averages the atoms' charges, and gives any maximum of the density on a bond between two like atoms of a non-metal or metalloid to those atoms.", "Electrons between the atoms, as in an electride, count as an atom's unless the density has a maximum there."], "values": {"mean_charges_e": {"Ba": 1.24, "Pd": -0.36}, "charges_of_unlike_sites_e": {"Ba1": 1.19, "Ba2": 1.3, "Pd1": -0.54, "Pd2": -0.25, "Pd3": -0.26, "Pd4": -0.29, "Pd5": -0.43}, "mean_basin_volumes_Å3": {"Ba": 23.4, "Pd": 19.1}}, "structure": {"cell": {"a": 5.591, "c": 39.998}, "sites": [["Ba", "6c", 0, 0, 0.3527], ["Ba", "6c", 0, 0, 0.449], ["Pd", "3a", 0, 0, 0], ["Pd", "6c", 0, 0, 0.1127], ["Pd", "6c", 0, 0, 0.2211], ["Pd", "9d", 0.5, 0, 0.5], ["Pd", "18h", 0.1661, 0.8339, 0.7242]], "relaxed_in": "r²SCAN", "starting_structure": "a calculated one from the Alexandria database"}, "ground_state": {"method": "r²SCAN", "program": "our DFT code", "energy_above_hull_meV_per_atom": 0, "magnetic_order": "none"}, "run_times": {"this_property": ["Our DFT code, r²SCAN single point with Bader charges (18 atoms, 338 k-points): 16 s on 16 vCPUs (AMD EPYC)."]}}